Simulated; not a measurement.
{"formula": "Ti6VRu5", "space_group": "Immm", "property": "plasma frequency and Fermi velocity", "method": {"name": "r²SCAN", "program": "The DFT code and BoltzTraP2 26.3.1", "known_error": "In our tests on 28 metals, its plasma frequencies missed the measured ones by 13% in the median and were mostly too high, most of all in the magnets Fe and FeSn, at 1.7 and 2.6 times the measured."}, "notes": ["The sums over the Fermi surface are at 300 K, without spin–orbit coupling, averaged over magnetic domains. The plasma frequency is Drude's, unscreened. All electrons are taken to have one mean free path λ, which isn't calculated. Correlations that make electrons heavier are left out.", "These are the figures of the magnetic order that is given, and can change much with that order.", "The remaining notes are on the crystal's structure and ground state.", "r²SCAN can give a metal moments that are too large, or that the real one lacks, and can choose the wrong order."], "caution": "Some of these results are doubtful; see the notes after them.", "values": {"plasma_frequency_eV": 3.21, "rms_fermi_velocity_1e5_m_per_s": 3.76, "resistivity_times_mean_free_path_1e-16_ohm_m2": 21.0, "lowest_plasma_frequency_eV": 3.02, "highest_plasma_frequency_eV": 3.49, "resistivity_times_mean_free_path_along_best_axis_1e-16_ohm_m2": 17.5, "resistivity_times_mean_free_path_along_worst_axis_1e-16_ohm_m2": 24.8}, "structure": {"cell": {"a": 4.353, "b": 6.161, "c": 13.071}, "sites": [["Ti", "4g", 0, 0.2546, 0], ["Ti", "8l", 0, 0.248, 0.3314], ["V", "2b", 0, 0.5, 0.5], ["Ru", "2c", 0.5, 0.5, 0], ["Ru", "4i", 0, 0, 0.165], ["Ru", "4j", 0.5, 0, 0.3328]], "relaxed_in": "r²SCAN", "starting_structure": "a calculated one from the Alexandria database"}, "ground_state": {"method": "r²SCAN", "program": "dft", "energy_above_hull_meV_per_atom": 0, "magnetic_order": "antiferromagnetic"}, "notes_on_the_results": {"notes": ["The plasma frequency is 3.49 eV along a, 3.09 along c and 3.02 along b, with a root mean square of 3.21. On their own k-mesh, these sums have 0.41 states per eV and atom at the Fermi level.", "The resistivity times λ is 17.5 × 10⁻¹⁶ Ω m² along a, 22.1 along b and 24.8 along c, with a harmonic mean of 21.0.", "These figures aren't quite converged: between the two densest k-meshes that were used, the lowest, the middle and the highest plasma frequency differ by 0.10, 0.08 and 0.12 eV, and their root mean square by 3%.", "A check of the slopes at some points suggests that the interpolation makes the plasma frequency about 5% too low."]}, "run_times": {"this_property": ["r²SCAN single point with band energies, 66 runs (24 atoms, 288 k-points, spin-polarised): from 92 s (bands at 64 k-points) to 4.0 min (bands at 298 k-points) on 16 vCPUs, summing to 3.1 h.", "BoltzTraP2, band interpolation and Boltzmann transport, 4 runs (24 atoms, 20 bands): from 4 s (64 irreducible k-points) to 14 s (1,171 irreducible k-points) on 4 vCPUs (AMD EPYC), summing to 29 s.", "BoltzTraP2, band interpolation and Boltzmann transport, 2 runs (24 atoms, 20 bands): 43 s (3,596 irreducible k-points) and 7.4 min (10,432 irreducible k-points) on 32 vCPUs (AMD EPYC).", "Together these used 54 vCPU-hours."]}}